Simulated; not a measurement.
{"formula": "CsSrHoCl6", "space_group": "P312", "property": "electric field gradients and quadrupole couplings", "method": {"name": "r²SCAN+rVV10", "program": "our DFT code", "known_error": "In our tests on 74 crystals, 83 quadrupole couplings of various elements lay typically 10% from the measured ones, and within 25% four times in five, though small ones can be far off."}, "notes": ["The gradients are for atoms at rest. Vzz is the tensor's principal value of largest size. A coupling is the size of eQVzz/h, for the isotope's tabulated quadrupole moment Q (Stone, IAEA, INDC(NDS)-0833, 2021).", "Any hyperfine field from the 4f moments of Ho is left out.", "The remaining notes are on the crystal's structure and ground state.", "Ho is calculated as trivalent, with its 4f electrons held in the core, so their moment and levels are left out. Its PAW file is pslibrary's, regenerated with an added f projector that was set by agreement with VASP.", "The gap in r²SCAN+rVV10 is usually too narrow, but the 4f levels that are left out, above all Pr's and Tb's, can really lie inside a wide gap, and make the real one narrower still."], "structure": {"cell": {"a": 7.308, "c": 7.082}, "sites": [["Cs", "1a", 0, 0, 0], ["Sr", "1d", "1/3", "2/3", 0.5], ["Ho", "1f", "2/3", "1/3", 0.5], ["Cl", "6l", 0.3931, 0.0258, 0.7163]], "relaxed_in": "r²SCAN+rVV10", "starting_structure": "a calculated one from the Alexandria database"}, "values": {"sites": {"Cs": {"Vzz_1e21_V_per_m2": -0.44, "asymmetry": 0.0, "isotope": "133Cs", "quadrupole_coupling_size_MHz": 0.037, "highest_NQR_line_MHz": 0.008}, "Sr": {"Vzz_1e21_V_per_m2": 1.95, "asymmetry": 0.0, "isotope": "87Sr", "quadrupole_coupling_size_MHz": 14.4, "highest_NQR_line_MHz": 2.4}, "Ho": {"Vzz_1e21_V_per_m2": null}, "Cl": {"Vzz_1e21_V_per_m2": 3.09, "asymmetry": 0.6, "Vzz_axis": "towards a neighbouring Ho", "isotope": "35Cl", "quadrupole_coupling_size_MHz": 6.11, "highest_NQR_line_MHz": 3.23}}}, "ground_state": {"method": "r²SCAN+rVV10", "program": "our DFT code", "energy_above_hull_meV_per_atom": 63, "magnetic_order_without_4f_moments": "none"}, "notes_on_the_results": {"notes": ["In 10²¹ V/m², Vzz comes out as −1.43 (asymmetry 0.00) at Ho. That isn't given as a value, since the 4f electrons are frozen as a round shell, which leaves out their own gradient.", "By Löwdin's projections, Cl's p orbital along the axis of Vzz holds 1.78 electrons, and the two across it 1.85 each on average. These counts move charge from anions to cations, so they compare only between sites with like neighbours, and to about 0.03 electron. In our tests an imbalance of under 0.2 electron followed the gradient poorly."]}, "run_times": {"this_property": ["Our DFT code, r²SCAN+rVV10 single point with electric field gradients (9 atoms, 150 k-points): 19 s on 4 vCPUs (Intel Xeon).", "Our DFT code, r²SCAN+rVV10 single point (9 atoms, 150 k-points): 26 s on 4 vCPUs (Intel Xeon).", "Together these used 3.0 vCPU-minutes."]}}